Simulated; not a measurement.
{"formula": "FeGa2S4", "space_group": "I-42m", "property": "Raman spectrum", "method": {"name": "harmonic modes at Γ, from force constants by displacements in r²SCAN", "program": "The DFT code, with our own scripts for the modes and their symmetries", "known_error": "In our tests on 11 magnets with a gap, ten of them with a U, half of 62 measured Raman lines were met within 1.2%, and nine in ten within 3.8%."}, "notes": ["Only a few kinds of bond are examined in naming a mode's motion, so it may also stretch others.", "The magnetic order has less symmetry than the atoms, and the modes are averaged over its domains, so any splitting that it causes is left out.", "Scattering by magnons is left out.", "The remaining notes are on the crystal's structure and ground state.", "r²SCAN can choose the wrong magnetic order, or give one to a crystal that really has none."], "caution": "The crystal's structure or ground state is in some doubt; see the notes after the results.", "values": {"lines_allowed_by_symmetry": 12, "strongest_line_cm-1": null, "strongest_line_percent_of_area": null, "strongest_line_efficiency_1e-9_per_cm_per_sr": null, "total_efficiency_1e-9_per_cm_per_sr": null, "lines": [{"frequency_cm-1": 107, "symmetry": "E", "kinetic_energy_and_motion": "Fe 35%, S 34%, Ga 31%"}, {"frequency_cm-1": 116, "symmetry": "B1", "kinetic_energy_and_motion": "Ga 83%, S 17%"}, {"frequency_cm-1": 148, "symmetry": "E", "kinetic_energy_and_motion": "Ga 59%, S 35%"}, {"frequency_cm-1": 172, "symmetry": "B2", "kinetic_energy_and_motion": "Fe 53%, S 41%"}, {"frequency_cm-1": 221, "symmetry": "A1", "kinetic_energy_and_motion": "S 100%"}, {"frequency_cm-1": 270, "symmetry": "E", "kinetic_energy_and_motion": "S 39%, Fe 31%, Ga 30%"}, {"frequency_cm-1": 300, "symmetry": "B2", "kinetic_energy_and_motion": "S 59%, Fe 27%; stretches Fe–S"}, {"frequency_cm-1": 324, "symmetry": "E", "kinetic_energy_and_motion": "S 72%, Ga 25%; stretches Ga–S"}, {"frequency_cm-1": 336, "symmetry": "A1", "kinetic_energy_and_motion": "S 100%"}, {"frequency_cm-1": 336, "symmetry": "E", "kinetic_energy_and_motion": "S 81%; stretches Ga–S and Fe–S"}, {"frequency_cm-1": 352, "symmetry": "B2", "kinetic_energy_and_motion": "S 60%, Ga 37%; stretches Ga–S"}, {"frequency_cm-1": 364, "symmetry": "B1", "kinetic_energy_and_motion": "S 83%, Ga 17%; stretches Ga–S"}], "optical_modes_by_where_symmetry_allows_them": {"Raman": "2A1 + 2B1", "Raman and infrared": "3B2 + 5E", "neither Raman nor infrared": "A2"}}, "structure": {"cell": {"a": 5.178, "c": 10.967}, "sites": [["Fe", "2a", 0, 0, 0], ["Ga", "4d", 0, 0.5, 0.25], ["S", "8i", 0.2437, 0.2437, 0.3759]], "relaxed_in": "r²SCAN", "starting_structure": "a calculated one from the Alexandria database"}, "ground_state": {"method": "r²SCAN", "program": "dft", "energy_above_hull_meV_per_atom": 0, "magnetic_order": "antiferromagnetic"}, "notes_on_the_results": {"notes": ["The lines' areas aren't calculated. The DFT code gives a magnet's only in a GGA, and in PBEsol without a U this one has no gap, or almost none.", "A separate calculation of its harmonic spectrum, by frozen waves, found no imaginary mode at its own wavevectors.", "The remaining notes are on the crystal's structure and ground state.", "Without a U, the gap in r²SCAN of a compound with moments on an open d shell can be several times too narrow."]}, "run_times": {"this_property": ["r²SCAN finite-difference Γ-point phonons with their ground state (14 atoms, 100 k-points, spin-polarised): 13 min on 16 vCPUs (Intel Xeon).", "PBEsol single point (14 atoms, 30 k-points, spin-polarised): 16 s on 4 vCPUs (Intel Xeon).", "Together these used 3.4 vCPU-hours."]}}